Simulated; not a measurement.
{"formula": "RbNaPaBr6", "space_group": "P-31c", "property": "band gap", "method": {"name": "HSE06, without phonons or spin–orbit coupling", "program": "dft", "known_error": "We have no test on such magnets, and in our tests on four magnetic dioxides of actinides HSE06 missed the measured gap by 0.3 eV on average."}, "notes": ["Spin–orbit coupling, which is left out, splits a partly filled f shell, and may change this gap markedly.", "The remaining notes are on the crystal's structure and ground state.", "Few compounds of Pa have been made, so a missing competing phase is likelier than usual.", "A partly filled 5f shell has several states in r²SCAN, and a calculation can end in one that is up to 0.1 eV per atom above the lowest, with another gap and another ranking of the magnetic orders.", "r²SCAN puts the filled 5f levels of protactinium too high and the empty ones too low, so the real gap may be much wider than r²SCAN's, as it was by 1.5 to 2 eV in our tests of three dioxides.", "r²SCAN+rVV10 can choose the wrong magnetic order, or give one to a crystal that really has none."], "caution": "The crystal's structure or ground state is in some doubt; see the notes after the results.", "values": {"band_gap_eV": 3.39, "gap_type": "direct", "valence_top_at": "M", "conduction_bottom_at": "M", "least_direct_gap_eV": 3.39, "band_gap_with_spin_orbit_eV": null}, "structure": {"cell": {"a": 7.472, "c": 14.128}, "sites": [["Rb", "2b", 0, 0, 0], ["Na", "2c", "1/3", "2/3", 0.25], ["Pa", "2d", "2/3", "1/3", 0.25], ["Br", "12i", 0.0131, 0.378, 0.6343]], "relaxed_in": "r²SCAN+rVV10", "starting_structure": "a calculated one from the Alexandria database"}, "ground_state": {"method": "r²SCAN+rVV10", "program": "dft", "energy_above_hull_meV_per_atom": 25, "band_gap_eV": 1.27, "band_gap_with_spin_orbit_eV": 1.02, "magnetic_order": "ferromagnetic", "kind_of_order_is_decided_in_this_method": false}, "notes_on_the_results": {"notes": ["Both edges belong to the majority spin.", "HSE06 with spin–orbit coupling isn't set up here for magnets. The change that the coupling makes in r²SCAN+rVV10 would leave a gap of 3.14 eV, but what it does to this partly filled shell there needn't hold in HSE06.", "The remaining notes are on the crystal's structure and ground state.", "The ground state's moments on protactinium are the spins alone, without the orbital moments that spin–orbit coupling brings. The real moments on protactinium, and their order, may be quite different, or they may vanish.", "The magnetic order is undecided, since the lowest states are too close to rank with confidence. The spins lie 7.5 Å or more apart and hardly couple, so they would be paramagnetic at all but the lowest temperatures."]}, "run_times": {"this_property": ["HSE06 single point with band energies (18 atoms, 12 k-points, bands at 2 k-points, spin-polarised): 2.7 min on 16 vCPUs (Intel Xeon).", "HSE06 single point with band energies (18 atoms, 12 k-points, bands at 2 k-points, spin-polarised): 2.6 min on 32 vCPUs (Intel Xeon).", "PBEsol+U single point, 2 runs (18 atoms, 4 k-points, spin-polarised): 10 to 13 s each on 4 vCPUs (Intel Xeon).", "PBEsol+U search for the lowest filling of the orbitals (18 atoms, 4 k-points, spin-polarised, light settings): 28 s on 4 vCPUs (Intel Xeon).", "Together these used 2.2 vCPU-hours."]}}